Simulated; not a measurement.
{"property": "formation energy and charge levels of a defect in a 2D semiconductor or insulator", "host": "monolayer SnS₂ (1T)", "formula": "SnS2", "defect": "N on a site of S beside a vacancy on a site of S across the layer", "symbol": "N_S–v_S(across)", "series": ["Atoms on a site of S, beside a vacancy on a site of S across the layer, in monolayer SnS₂, with what is put in changing", "Monolayers with N on the site of an anion beside a vacancy on the site of an anion across the layer, with the host changing"], "method": "Plane-wave PAW DFT in our DFT code, on a free-standing monolayer that repeats only in its plane, with no symmetry and no vibrations. r²SCAN+rVV10 made 66 rough relaxations in a cell of 36 sites at one k-point, from different sites, remade bonds, random moves and net spins, and from the lowest neutral shapes among 120 relaxations in a learned potential. The search had no starts from the learned potential PET-MAD. In 3,051 other cases its starts gave a neutral form over 0.1 eV (4% of a typical gap) below the other first starts' in 1.0%, and such a form of another defect in 2.4%. That test covered only neutral states. r²SCAN+rVV10 relaxed the lowest few at each charge in the main cell of 108 sites at Γ, and HSE06, which has no dispersion here, relaxed the lowest few of those, and each charge's shape at the next. r²SCAN+rVV10 also tried HSE06's lowest. rev-vdW-DF2 relaxed only r²SCAN+rVV10's lowest, or failing that HSE06's. Each of these three functionals has its own lattice, which is held. Forces were brought under 0.025 eV/Å. The charges from −2 to +2 were tried. The screened hybrid is a single point on HSE06's structure. It is r²SCAN with a share of exact exchange that follows the sheet's calculated screening, from 13% at short range to 100% at long range. Spin–orbit coupling is only in the values that name it, which are single points with any moment along the normal. Each listed charge's lowest state in the main cell was tested by our DFT code's search for lower electronic states. A charged cell is corrected to a lone defect by our own form of the dielectric-slab correction (after Komsa and others, Phys. Rev. X 4, 031044), with r²SCAN+rVV10's static polarisabilities and the far atoms' potentials.", "lab_check_and_known_error": "This kind missed its lab check for levels, sites and ionisation energies, and passed it for the type of doping. The levels were measured by tunnelling in Mo and W dichalcogenides on substrates, while these sheets are free, and are themselves uncertain by 0.1 to 0.35 eV. With spin–orbit shifts added, HSE06's one-electron levels missed 21 measured depths by 0.30 eV on average (14% of the gap, against a mark of 10%), mostly by being shallower, and ordered 87% of clearly different pairs rightly. Its charge transition levels missed 12 by 0.29 eV (15%), the screened hybrid's by 0.27 (14%), and both ordered only 55% rightly. HSE06 had the measured type of doping in 24 of 26 cases, and the site, shape or spin in 10 of 14, some of them measured on thicker crystals, and two hosts' ionisation energies missed by 3% on average. Before doubtful measurements were set aside those were 25 of 29, 10 of 15 and, for three hosts, 6%. No formation energy was checked against a measurement. In r²SCAN+rVV10, and mostly in Mo and W dichalcogenides, a cell about twice as large moved formation energies and levels by 0.02 eV on average (under 1% of the mean energy or gap), though a shallow carrier's can move by 0.2. In that functional VASP repeated 49 formation energies to 0.02 eV on average (0.7% of their mean size), and 99 levels to under 0.01 eV (0.3% of the gap). In 59 cases from across this kind, a search with three times the starts found an HSE06 state that was over 0.1 eV lower (4% of a typical gap) at 10 of 195 charges, by up to 0.85 eV, though at none in a Mo or W dichalcogenide.", "definitions": "A defect counts as named while its guests stay near their sites and no other atom leaves its own by most of a bond. Other defects of the same atoms, such as swaps, weren't searched in full. Charge transition levels are thermodynamic, between the lowest shapes and spins found at each charge, and include the weakly screened energy of charging a sheet in vacuum. Of the band gaps, only the screened hybrid's and G₀W₀'s have that energy too, so a level just beyond another method's edge (a negative depth) can be inside a free sheet's gap. The screened hybrid's depths can be a few tenths of an eV too large, as its gap is mostly wider than G₀W₀'s and lacks spin–orbit coupling. A substrate or a dielectric would narrow the gap, and make donors and acceptors shallower. A carrier spreads over the cell if its mean weight on the outer half of the atoms is over 60% of that on all. A charge that is only such a carrier isn't counted, and a method that doesn't hold a charge has no value for its levels. A defect that is positive at mid-gap acts as a donor, and one that is negative as an acceptor, while a neutral one may still be a deep trap. There two charges are given where a level lies within 0.1 eV, and a neutral defect's spread carrier counts as given up. The screening length is 2π times the in-plane polarisability. One-electron levels are Kohn–Sham eigenvalues above that method's valence band, aligned by the far atoms with no charge correction. They're among the ten bands on either side of the last filled one, less those that spread over the cell. Without spin or spin–orbit coupling each holds two electrons. HSE06's solid reservoirs have r²SCAN+rVV10's cells, which are scaled to its own minimum unless they hold layers, chains or molecules. In a limit that is rich in one of the host's elements, the monolayer sets the other's, and no further compound is considered. A method in which the monolayer is unstable against its elements has no such limits. Heights count from the bent sheet, and nearest atoms are in Å from the defect's middle, with z along the normal. Moments are Hirshfeld's. A small v is a vacancy.", "notes": ["At the charge -2, r²SCAN+rVV10 didn't hold a further electron at the defect.", "In the screened hybrid the charge +2 isn't listed as stable, since it's the lowest only at Fermi levels where the perfect sheet itself traps carriers, or within 0.05 eV of those."], "host_values": {"lattice_constants_Å": {"HSE06": [3.66], "r²SCAN+rVV10": [3.655], "rev-vdW-DF2": [3.683]}, "bonds_in_HSE06_Å": {"Sn–S": [2.56]}, "band_gap_eV": {"HSE06": 2.52, "screened hybrid": 3.58, "r²SCAN+rVV10": 1.95, "rev-vdW-DF2": 1.48, "r²SCAN+rVV10 with spin–orbit coupling": 1.96, "G₀W₀ from r²SCAN, on HSE06's structure": 3.38}, "valence_band_from_the_vacuum_eV": {"HSE06": -7.44, "screened hybrid": -8.03, "r²SCAN+rVV10": -7.11, "rev-vdW-DF2": -6.95, "r²SCAN+rVV10 with spin–orbit coupling": -7.11}, "static_screening_length_in_r²SCAN+rVV10_Å": 46.2, "carriers_trapped_by_the_perfect_sheet": {"about": "In the same cells and methods, the sheet with no defect was searched for a pair of holes or of electrons that traps itself, from joined atoms and broken bonds, and in HSE06 for a single carrier, from a few distortions. A positive depth means that they are lower trapped than in the band, and a negative one that the state is metastable. No barrier to trapping was calculated, and none of this was checked against a measurement.", "states": [{"carriers": "two holes", "structure_in_HSE06": "Of the host's atoms, these have drawn together: S–S from 3.66 to 2.11 Å. Of the host's atoms, these have drawn apart: S–Sn from 2.56 to 3.73 Å and S–Sn from 2.56 to 3.74 Å. The sheet bends by 0.2 Å across the cell.", "transition": "(+2/0)", "above_the_valence_band_eV": {"HSE06": 0.08, "screened hybrid": 0.51, "r²SCAN+rVV10": -0.37}}]}, "formation_energy_eV_per_formula_unit": {"HSE06": -1.36, "r²SCAN+rVV10": -1.38, "rev-vdW-DF2": -1.11}}, "formation_energy_when_neutral_eV": {"from N₂ gas and α-S": {"HSE06": 3.86, "r²SCAN+rVV10": 3.78, "rev-vdW-DF2": 3.38}, "on the two limits": "They are lower bounds, since a guest's own compounds with the host's elements may form first, which can raise them by several eV.", "Sn-rich, with N from N₂ gas": {"HSE06": 2.51, "r²SCAN+rVV10": 2.4, "rev-vdW-DF2": 2.27}, "S-rich, with N from N₂ gas": {"HSE06": 3.86, "r²SCAN+rVV10": 3.78, "rev-vdW-DF2": 3.38}}, "energy_to_part_it_into_its_two_neutral_defects_eV": {"HSE06": 1.03, "r²SCAN+rVV10": 1.04, "rev-vdW-DF2": 0.97}, "charge_with_the_Fermi_level_at_mid_gap": {"HSE06": "+1", "screened hybrid": "+1", "r²SCAN+rVV10": "+1", "rev-vdW-DF2": "+1"}, "charges_stable_within_the_gap": {"HSE06": [1, 0, -1], "screened hybrid": [1, 0, -1]}, "charge_transition_levels": [{"transition": "(+2/+1)", "from_the_vacuum_eV": {"HSE06": -7.7, "screened hybrid": -7.73, "r²SCAN+rVV10": -7.7, "rev-vdW-DF2": -7.74, "r²SCAN+rVV10 with spin–orbit coupling": -7.7}, "above_the_valence_band_eV": {"HSE06": -0.26, "screened hybrid": 0.29, "r²SCAN+rVV10": -0.59, "rev-vdW-DF2": -0.8, "r²SCAN+rVV10 with spin–orbit coupling": -0.59}, "below_the_conduction_band_eV": {"HSE06": 2.78, "screened hybrid": 3.29, "r²SCAN+rVV10": 2.54, "rev-vdW-DF2": 2.28, "r²SCAN+rVV10 with spin–orbit coupling": 2.54}, "notes_on_the_results": {"caution": ["In HSE06 and the screened hybrid the perfect sheet's own level for trapped holes is deeper than this one or within 0.2 eV of it, so in this step the defect holds them little better, if at all."]}}, {"transition": "(+1/0)", "from_the_vacuum_eV": {"HSE06": -5.54, "screened hybrid": -5.65, "r²SCAN+rVV10": -5.66, "rev-vdW-DF2": -5.81, "r²SCAN+rVV10 with spin–orbit coupling": -5.66}, "above_the_valence_band_eV": {"HSE06": 1.9, "screened hybrid": 2.37, "r²SCAN+rVV10": 1.45, "rev-vdW-DF2": 1.14, "r²SCAN+rVV10 with spin–orbit coupling": 1.45}, "below_the_conduction_band_eV": {"HSE06": 0.62, "screened hybrid": 1.21, "r²SCAN+rVV10": 0.5, "rev-vdW-DF2": 0.34, "r²SCAN+rVV10 with spin–orbit coupling": 0.5}}, {"transition": "(0/-1)", "from_the_vacuum_eV": {"HSE06": -5.31, "screened hybrid": -5.33, "r²SCAN+rVV10": -5.3, "rev-vdW-DF2": -5.5, "r²SCAN+rVV10 with spin–orbit coupling": -5.29}, "above_the_valence_band_eV": {"HSE06": 2.13, "screened hybrid": 2.69, "r²SCAN+rVV10": 1.82, "rev-vdW-DF2": 1.45, "r²SCAN+rVV10 with spin–orbit coupling": 1.82}, "below_the_conduction_band_eV": {"HSE06": 0.39, "screened hybrid": 0.89, "r²SCAN+rVV10": 0.14, "rev-vdW-DF2": 0.03, "r²SCAN+rVV10 with spin–orbit coupling": 0.14}}], "agreement_of_the_methods": "HSE06, r²SCAN+rVV10 and rev-vdW-DF2 agree on the sign of the formation energy from the elements, and span 0.48 eV, or 12% of the largest. HSE06, screened hybrid, r²SCAN+rVV10 and rev-vdW-DF2 agree on its charge at mid-gap. From the vacuum, the 4 functionals' (+2/+1) levels span 0.04 eV, or 2% of HSE06's gap. From the vacuum, the 4 functionals' (+1/0) levels span 0.27 eV, or 11% of HSE06's gap. From the vacuum, the 4 functionals' (0/-1) levels span 0.20 eV, or 8% of HSE06's gap.", "states": [{"charge": 2, "method": "HSE06", "net_spin_μB": 1, "structure": "One N lies 0.95 Å inwards and 0.16 Å sideways from a site of S, with 3 Sn at 2.14 (×2) and 2.36 Å. A site of S is empty, and around it Sn–Sn is 3.92 and 4.06 (×2) Å, against 3.66 Å in the perfect sheet. The two sites are 3.58 Å apart. The sheet bends by 0.1 Å across the cell.", "largest_moments_μB": ["N 0.78", "S 0.06", "S 0.06"], "Bader_charges_e": ["N -1.09"], "one_electron_levels_in_the_gap_eV": {"HSE06": ["1.59: down, empty, 64% on N, 26% on S, 10% on Sn"], "r²SCAN+rVV10 with spin–orbit coupling": ["0.83: empty"]}, "charge_correction_eV": 2.39, "nearest_atoms": ["N -0.84 0.49 0.48", "Sn -1.17 -1.59 0.09", "Sn 0.79 1.80 0.08", "Sn -2.80 1.62 -0.19", "Sn 2.89 -1.67 0.32", "S -2.81 -0.55 -1.55", "S -0.93 2.70 -1.55", "S 2.54 0.55 1.43", "S 0.79 -2.47 1.44", "S 2.61 2.60 -1.43", "S -0.95 -3.56 -1.43", "S -2.77 3.65 1.35", "S -4.54 0.58 1.35", "S 4.43 -0.55 -1.33", "S 2.68 -3.56 -1.32", "S -2.87 -2.56 1.51", "S 0.78 3.77 1.51"]}, {"charge": 1, "method": "HSE06", "net_spin_μB": 0, "structure": "One N lies 0.99 Å inwards and 0.12 Å sideways from a site of S, with 3 Sn at 2.04 (×2) and 2.18 Å. A site of S is empty, and around it Sn–Sn is 3.75 and 4.06 (×2) Å, against 3.66 Å in the perfect sheet. The two sites are 3.59 Å apart. The sheet bends by 0.2 Å across the cell.", "Bader_charges_e": ["N -1.47"], "one_electron_levels_in_the_gap_eV": {"HSE06": [], "r²SCAN+rVV10 with spin–orbit coupling": ["0.13 (×2): filled"]}, "charge_correction_eV": 0.6, "nearest_atoms": ["N -0.86 0.50 0.42", "Sn -1.16 -1.50 0.08", "Sn 0.72 1.75 0.08", "Sn -2.65 1.53 -0.29", "Sn 2.89 -1.67 0.37", "S -0.90 2.82 -1.64", "S -2.89 -0.63 -1.64", "S 2.60 2.56 -1.41", "S -0.92 -3.53 -1.41", "S 0.80 -2.49 1.45", "S 2.55 0.55 1.45", "S -2.74 3.62 1.29", "S -4.50 0.57 1.29", "S 2.71 -3.56 -1.30", "S 4.44 -0.57 -1.30", "S 0.79 3.76 1.48", "S -2.86 -2.57 1.48"]}, {"charge": 0, "method": "HSE06", "net_spin_μB": 1, "structure": "One N lies 0.90 Å inwards and 0.14 Å sideways from a site of S, with 3 Sn at 2.05 (×2) and 2.17 Å. A site of S is empty, and around it Sn–Sn is 3.74 and 3.82 (×2) Å, against 3.66 Å in the perfect sheet. The two sites are 3.59 Å apart.", "largest_moments_μB": ["Sn 0.32", "S 0.15", "S 0.15", "S 0.13", "S 0.13"], "Bader_charges_e": ["N -1.48"], "one_electron_levels_in_the_gap_eV": {"HSE06": ["0.04: up, filled, 50% on S, 43% on N, 7% on Sn", "1.43: up, filled, 62% on S, 37% on Sn", "0.05: down, filled, 49% on S, 44% on N, 7% on Sn", "2.42: down, empty, 64% on S, 36% on Sn"], "r²SCAN+rVV10 with spin–orbit coupling": ["0.20 (×2): filled", "1.29: filled", "1.86: empty"]}, "nearest_atoms": ["N -0.85 0.49 0.54", "Sn 0.76 1.72 0.20", "Sn -1.11 -1.52 0.20", "Sn -2.62 1.51 -0.20", "Sn 2.71 -1.56 -0.06", "S -0.88 2.79 -1.55", "S -2.85 -0.63 -1.55", "S 2.57 2.59 -1.39", "S -0.96 -3.53 -1.39", "S -2.75 3.63 1.35", "S -4.51 0.57 1.35", "S 0.79 -2.56 1.47", "S 2.62 0.59 1.47", "S 0.79 3.80 1.52", "S -2.89 -2.59 1.52", "S 2.67 -3.75 -1.50", "S 4.59 -0.44 -1.50"]}, {"charge": -1, "method": "HSE06", "net_spin_μB": 0, "structure": "One N lies 0.82 Å inwards and 0.16 Å sideways from a site of S, with 3 Sn at 2.06 (×2) and 2.16 Å. A site of S is empty, and around it Sn–Sn is 3.67 (×2) and 3.71 Å, against 3.66 Å in the perfect sheet. The two sites are 3.59 Å apart. The sheet bends by 0.2 Å across the cell.", "Bader_charges_e": ["N -1.48"], "one_electron_levels_in_the_gap_eV": {"HSE06": ["0.10: filled, 48% on S, 45% on N, 7% on Sn", "0.17: filled, 93% on S, 7% on Sn", "1.15: filled, 65% on S, 34% on Sn"], "r²SCAN+rVV10 with spin–orbit coupling": ["0.07 (×2): filled", "0.19 (×2): filled", "0.26 (×2): filled", "1.10 (×2): filled"]}, "charge_correction_eV": 0.58, "nearest_atoms": ["N -0.85 0.49 0.63", "Sn -1.06 -1.53 0.27", "Sn 0.80 1.68 0.27", "Sn 2.52 -1.46 -0.54", "Sn -2.60 1.50 -0.14", "S -0.88 2.76 -1.50", "S -2.83 -0.62 -1.50", "S -2.75 3.63 1.39", "S -4.52 0.56 1.39", "S 2.56 2.63 -1.39", "S -1.00 -3.53 -1.39", "S 0.81 -2.61 1.47", "S 2.67 0.61 1.46", "S -2.90 -2.59 1.55", "S 0.79 3.81 1.55", "S 4.71 -0.31 -1.69", "S 2.62 -3.92 -1.68"]}], "lowest_neutral_shapes_of_the_search": [{"method": "r²SCAN+rVV10, roughly, in the small cell", "above_the_lowest_eV": 0.0, "net_spin_μB": 1, "structure": "One N lies 0.84 Å inwards and 0.12 Å sideways from a site of S, with 3 Sn at 2.06 (×2) and 2.19 Å. A site of S is empty, and around it Sn–Sn is 3.71 and 3.82 (×2) Å, against 3.66 Å in the perfect sheet. The two sites are 3.62 Å apart."}, {"method": "r²SCAN+rVV10, roughly, in the small cell", "above_the_lowest_eV": 0.28, "net_spin_μB": 1, "structure": "One N lies 0.75 Å inwards from a site of S, with 3 Sn at 2.05 and 2.15 (×2) Å. A site of S is empty, and around it Sn–Sn is 3.54, 3.86 and 4.08 Å, against 3.66 Å in the perfect sheet. The two sites are 3.62 Å apart."}], "run_times": ["r²SCAN+rVV10 single point in our DFT code (36 atoms): 12 s on 4 vCPUs (AMD EPYC).", "r²SCAN+rVV10 rough relaxations of the search, up to eight in turn, in our DFT code, 13 runs (35 atoms): 22 to 1,188 s each on 4 vCPUs (AMD EPYC 9755).", "relaxations with a learned potential, and not DFT (35 atoms): 8 s on one shared H100.", "r²SCAN+rVV10 single point in our DFT code, 6 runs (107 to 108 atoms): 35 to 218 s each on 16 vCPUs (AMD EPYC, AMD EPYC 9755, Intel Xeon Platinum 8488C).", "r²SCAN+rVV10 relaxation in our DFT code, 7 runs (107 atoms): 187 to 583 s each on 16 vCPUs (AMD EPYC 9755).", "HSE06 single point in our DFT code (108 atoms): 15 s on one H200.", "HSE06 relaxation in our DFT code, 10 runs (107 atoms): 18 to 34 s each on one H100.", "HSE06 search for a lower electronic state in our DFT code, 4 runs (107 atoms): 33 to 50 s each on one H100.", "r²SCAN+rVV10 search for a lower electronic state in our DFT code, 4 runs (107 atoms): 365 to 501 s each on 16 vCPUs (AMD EPYC 9755).", "screened hybrid single point in our DFT code (108 atoms): 28 s on one H200.", "screened hybrid single point with a search for a lower electronic state in our DFT code, 4 runs (107 atoms): 45 to 111 s each on one H100.", "rev-vdW-DF2 single point in our DFT code (108 atoms): 37 s on 16 vCPUs (AMD EPYC).", "rev-vdW-DF2 relaxation with a search for a lower electronic state in our DFT code, 4 runs (107 atoms): 160 to 528 s each on 16 vCPUs (AMD EPYC 9755, Intel Xeon 6975P-C).", "r²SCAN+rVV10 spin–orbit single point in our DFT code (108 atoms): 14 s on one H200.", "r²SCAN+rVV10 spin–orbit single point with a search for a lower electronic state in our DFT code, 4 runs (107 atoms): 13 to 33 s each on one H100."]}